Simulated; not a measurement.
{"formula": "CaO", "space_group": "Fm-3m", "property": "relaxed structure and ground state", "method": {"name": "PBE", "program": "dft", "in_general": "The crystal is relaxed with density functional theory in a plane-wave PAW code, using PBE, a GGA functional, with spin. DFT starts from a learned potential's guess (PET-MAD or PET-OMat) where that lies near the starting structure, and from the starting structure too where the guess goes far. A few collinear magnetic orders are tried wherever a moment survives, and the relaxation keeps the starting symmetry unless such an order lowers it. All this is at 0 K, for perfectly ordered crystals, without zero-point energy, spin–orbit coupling, a Hubbard U or long-range dispersion forces."}, "values": {"volume_Å3_per_atom": 14.09, "density_g_per_cm3": 3.3, "formation_energy_eV_per_atom": -2.946, "band_gap_eV": 3.66, "least_direct_gap_eV": 4.03, "magnetic_order": "none"}, "structure": {"cell": {"a": 4.831}, "sites": [["Ca", "4a", 0, 0, 0], ["O", "4b", 0.5, 0.5, 0.5]], "relaxed_in": "PBE", "starting_structure": "a measured one from the Crystallography Open Database", "before_relaxation": {"space_group": "Fm-3m", "cell": {"a": 4.811}, "sites": [["Ca", "4a", 0, 0, 0], ["O", "4b", 0.5, 0.5, 0.5]]}}, "measured": ["Measured at 300 K: a = 4.811 Å (Fiquet et al., Physics and Chemistry of Minerals, 1999; COD 9006712). The relaxed volume is 1.2% larger."], "notes_on_the_results": {"notes": ["Relaxed CaO: space group Fm-3m, 2 atoms in the primitive cell, 14.09 Å³ per atom, 3.30 g/cm³", "Neighbours: Ca has 6 O at 2.42 Å [CaO₆ octahedron]. O has 6 Ca at 2.42 Å. The shortest Ca–Ca distance is 3.42 Å.", "Formation energy: −2.946 eV per atom, from fcc Ca (space group Fm-3m) and O₂ molecules.", "Magnetism: no moments survive from a start with parallel spins.", "Band gap (PBE): 3.66 eV, indirect, from Γ to X. The least direct gap is 4.03 eV, at X."]}, "run_times": {"this_calculation": ["PBE single point, 2 runs (2 atoms): 1 s (7×7×7 k-mesh, spin-polarised) and 1 s (11×11×11 k-mesh) on 4 vCPUs (Intel Xeon).", "PBE relaxation (2 atoms, 7×7×7 k-mesh, 4 steps): 1 s on 4 vCPUs (Intel Xeon).", "PBE single point with band energies, 2 runs (2 atoms, 7×7×7 k-mesh): 1 s (bands at 73 k-points) and 1 s (bands at 5 k-points) on 4 vCPUs (Intel Xeon).", "Together these used 20 vCPU-seconds."]}}